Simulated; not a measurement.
{"material": "amorphous SiO₂/largely crystalline HfO₂ with an oxide layer of 50% Dy and 50% Pr", "family": "dipole layers between amorphous silica and largely crystalline hafnia", "design": {"dopant": "Pr", "codopant": "Dy", "share": 50}, "added_cations_1e14_per_cm2": {"Dy": 3.63, "Pr": 3.63}, "method": "Learned potentials made this structure. NEP89 quenched the two films, and PET-MAD relaxed them, and then, with every mass set to 25 u, melted the middle of the stack at 5000 K, held it at 3200 K for 4.5 ps, cooled it to 1400 K in 9 ps and then to 100 K, and relaxed it. r²SCAN in our DFT code at 500 eV (PAW, Γ point, dipole correction) then relaxed it for up to 12 steps, towards 0.12 eV/Å. Atoms tagged 0 stayed where the potentials put them, and those tagged 2 moved as one body. The undoped stacks' and crystalline oxides' values were calculated beforehand in our DFT code, with the same PAW files. A threshold shift is the vacuum step of a blank, which is the same stack with a layer of HfO₂, less this stack's. The learned potential is poor for open 4f shells, so it melted Y in place of Dy, and only the DFT relaxation tells the two apart. There Dy is trivalent, with its 4f electrons held in the core, so their levels are left out of the gap. The learned potential is poor for open 4f shells, so it melted La in place of Pr, and only the DFT relaxation tells the two apart. There Pr is trivalent, with its 4f electrons held in the core, so their levels are left out of the gap.", "check_against_measurements": "This method missed its check: for six elements, differences between mean shifts were 0.32 V off, where 0.25 was allowed and predicting no change gives 0.44. That supports a large change's direction, and not its size. The other quantities are unchecked. Measured with Dy alone, in other stacks: about −0.25 V from a 1 nm cap, of which an unknown share reached the interface (Van Elshocht et al., Journal of Vacuum Science and Technology B 27, 209, 2009). No measured shift was compared for Pr.", "limits": "There is no silicon channel, gate metal or fixed charge, and the layer was put at the interface by hand. The potentials have no explicit long-range electrostatics. PET-MAD's energies favour large dipoles more than r²SCAN's do, so it probably exaggerates differences between layers. The slab's free faces can set its gap. The melt's height is fixed by an assumed volume for each oxide, which the added thickness mostly repeats.", "note": "This is one small glass. Its step scatters from glass to glass by 0.6 to 1.2 V, depending on the layer, so only the mean of many is a prediction. A state's shares are as our DFT code divides it among the atoms, and another division would give other shares.", "caution": "Some of these results are doubtful; see the notes after them.", "zero_of_the_shifts": "The blank only adds HfO₂ to HfO₂, which should shift nothing, yet its vacuum step lies 0.26 ± 0.05 V from that of the stack with no layer, for an unknown cause. So the zero of these shifts is unsure by about that much, and those from the blank were mostly more negative than the measured ones.", "threshold_shift_of_all_cells_V": {"mean": -0.549, "standard_error": 0.068, "cells": 128, "mean_from_the_stack_with_no_layer": -0.284}, "r2SCAN": {"vacuum_step_hafnia_less_silica_eV": -1.807, "slab_gap_eV": 3.832, "highest_filled_state_shares": {"Si": 0.03, "O": 0.94, "Hf": 0.0, "Dy": 0.03, "Pr": 0.0}, "lowest_empty_state_shares": {"Si": 0.0, "O": 0.39, "Hf": 0.6, "Dy": 0.0, "Pr": 0.0}, "threshold_shift_V": 0.012, "largest_force_left_eV_per_angstrom": 1.389, "dopants": {"Dy": {"effective_coordination_number": 5.23, "oxygen_bond_angstrom": 2.235, "share_of_its_oxygens_on_Si": 0.42, "share_of_its_oxygens_on_Hf": 0.63}, "Pr": {"effective_coordination_number": 5.2, "oxygen_bond_angstrom": 2.412, "share_of_its_oxygens_on_Si": 0.78, "share_of_its_oxygens_on_Hf": 0.22}}, "Si_O_Si_bridges": 41, "oxygens_on_one_Si": 15, "O_O_bonds": 0}, "structure_from_the_learned_potentials": {"cell_angstrom": [10.5, 10.5, 29.0], "elements": "Si O O Si O O Si O O O O O O O O O O O Si Si O Si O O O O Si Si O O Si O O Si Si O Si O Si Si O O O O Si Si O O O O O O O Si Si O O O Si Si Si O O Si O O O Si O O O Si O O O O Hf O O O O Hf O O O O Hf O O O O O O Hf O Hf O O Hf O O O O Hf Hf Hf Hf Hf O Hf Hf Hf Hf O Hf Hf Hf O Hf O O O O Hf O Hf O O O O O O O O O O Hf O O Hf O Hf O O Dy O Dy O Pr O Pr O O O O O O Dy Pr O O Dy O Pr", "tags": "00100110100011011001000010011011101100100111100001101101110010010111010111121121111211222212122221221222112121112122112211122111221212221122211211111111111111111111", "positions_angstrom": [[9.808, 4.388, 5.967], [6.827, 3.411, 7.761], [9.436, 6.149, 13.34], [0.954, 9.727, 6.414], [6.502, 7.398, 5.418], [3.228, 4.936, 10.749], [2.961, 4.516, 9.167], [2.878, 5.903, 8.323], [7.811, 7.436, 9.79], [0.759, 0.532, 5.429], [5.803, 4.938, 5.97], [9.678, 7.114, 7.422], [5.094, 6.74, 9.679], [3.548, 1.914, 11.616], [9.866, 4.404, 7.582], [3.312, 8.441, 9.273], [0.143, 3.824, 13.87], [4.779, 7.23, 7.255], [6.358, 0.833, 6.402], [9.947, 1.597, 10.585], [8.28, 4.0, 5.573], [10.03, 7.358, 5.859], [0.396, 3.266, 5.474], [7.738, 0.859, 7.301], [6.598, 4.786, 9.954], [0.888, 8.255, 5.733], [6.811, 3.658, 6.164], [6.552, 6.385, 10.312], [2.855, 9.953, 11.304], [4.859, 0.7, 7.118], [10.424, 4.331, 9.131], [3.488, 7.526, 11.755], [5.219, 3.163, 13.042], [3.263, 0.778, 7.553], [5.876, 3.586, 9.114], [3.638, 5.409, 13.275], [3.914, 7.117, 8.598], [10.159, 9.804, 7.436], [5.239, 2.066, 11.806], [6.037, 6.415, 6.614], [4.265, 3.652, 8.58], [1.342, 6.034, 12.168], [5.822, 2.43, 10.294], [1.534, 3.801, 9.036], [2.954, 6.034, 11.937], [0.844, 1.93, 6.279], [7.196, 6.24, 7.772], [6.655, 10.052, 5.421], [10.175, 5.834, 5.292], [1.053, 1.31, 10.802], [10.149, 5.669, 9.888], [2.39, 1.992, 6.842], [6.567, 6.533, 11.919], [2.619, 0.916, 10.674], [7.415, 8.677, 5.816], [9.163, 1.306, 11.96], [9.731, 3.034, 9.925], [3.16, 0.957, 9.154], [9.21, 0.554, 7.948], [8.287, 7.394, 8.19], [0.261, 7.009, 12.884], [6.299, 2.237, 5.558], [8.869, 8.301, 5.171], [3.883, 8.786, 10.798], [10.222, 1.77, 7.479], [10.169, 2.528, 16.445], [6.102, 0.85, 12.384], [7.957, 10.1, 15.51], [7.6, 8.695, 7.458], [9.161, 0.481, 9.581], [2.43, 9.941, 7.082], [9.454, 4.845, 14.296], [1.808, 2.487, 18.242], [9.322, 9.52, 16.289], [6.179, 5.74, 20.074], [6.19, 9.027, 23.818], [6.159, 4.275, 18.247], [2.537, 7.852, 19.8], [2.692, 9.03, 23.82], [7.993, 0.223, 18.246], [7.708, 8.172, 18.522], [9.577, 9.347, 18.43], [0.975, 7.364, 14.36], [4.437, 6.624, 21.815], [9.76, 7.937, 19.902], [6.572, 9.514, 16.15], [4.435, 2.626, 23.391], [9.689, 6.588, 23.776], [0.939, 9.349, 22.006], [2.689, 3.775, 23.829], [7.969, 5.348, 18.145], [6.186, 1.334, 23.762], [2.45, 4.836, 16.109], [2.689, 10.464, 22.286], [0.931, 1.378, 21.806], [6.191, 10.465, 22.289], [4.435, 1.374, 21.806], [1.972, 9.895, 16.099], [9.69, 10.468, 22.292], [9.69, 9.032, 23.824], [9.698, 5.432, 20.231], [4.44, 9.347, 22.0], [7.939, 1.378, 21.81], [4.441, 7.88, 23.396], [0.83, 1.458, 19.698], [7.948, 1.678, 19.621], [0.936, 2.626, 23.396], [2.766, 4.272, 17.968], [6.184, 3.775, 23.819], [0.86, 6.657, 19.66], [8.111, 6.596, 19.721], [9.48, 3.89, 17.685], [7.942, 7.881, 23.397], [4.763, 8.275, 18.567], [6.187, 5.215, 22.295], [2.688, 5.216, 22.302], [4.242, 6.713, 19.717], [4.396, 2.979, 18.242], [0.94, 7.882, 23.401], [9.687, 1.336, 23.767], [8.443, 9.813, 13.968], [2.745, 0.479, 20.046], [4.645, 0.383, 17.907], [9.689, 5.218, 22.303], [7.942, 6.626, 21.814], [1.364, 1.306, 16.327], [9.669, 0.207, 20.163], [6.159, 0.169, 20.075], [7.94, 4.1, 22.009], [7.943, 9.349, 22.004], [2.657, 5.281, 20.048], [2.689, 6.587, 23.772], [7.69, 2.86, 17.898], [2.685, 1.333, 23.757], [0.938, 4.102, 22.014], [6.192, 6.585, 23.767], [6.26, 9.538, 18.144], [9.75, 2.737, 19.44], [4.434, 4.098, 22.004], [7.937, 2.629, 23.396], [9.686, 3.777, 23.828], [4.614, 1.498, 19.646], [0.718, 0.155, 18.174], [0.935, 6.629, 21.818], [0.962, 6.396, 16.256], [5.423, 9.188, 10.885], [2.692, 9.387, 18.189], [0.766, 7.895, 17.872], [5.414, 1.934, 15.909], [3.034, 2.148, 15.577], [6.034, 5.181, 13.666], [5.867, 4.08, 16.219], [0.641, 1.094, 14.423], [6.229, 2.806, 19.914], [10.358, 8.462, 12.374], [4.414, 5.538, 18.121], [0.775, 5.149, 18.172], [0.262, 9.461, 14.344], [7.499, 9.721, 11.628], [7.665, 1.209, 15.461], [9.637, 5.25, 15.884], [9.165, 2.012, 14.04], [8.084, 4.012, 14.093], [2.441, 3.46, 13.795]]}, "structure_after_r2SCAN": {"cell_angstrom": [10.5, 10.5, 29.0], "elements": "Si O O Si O O Si O O O O O O O O O O O Si Si O Si O O O O Si Si O O Si O O Si Si O Si O Si Si O O O O Si Si O O O O O O O Si Si O O O Si Si Si O O Si O O O Si O O O Si O O O O Hf O O O O Hf O O O O Hf O O O O O O Hf O Hf O O Hf O O O O Hf Hf Hf Hf Hf O Hf Hf Hf Hf O Hf Hf Hf O Hf O O O O Hf O Hf O O O O O O O O O O Hf O O Hf O Hf O O Dy O Dy O Pr O Pr O O O O O O Dy Pr O O Dy O Pr", "tags": "00100110100011011001000010011011101100100111100001101101110010010111010111121121111211222212122221221222112121112122112211122111221212221122211211111111111111111111", "positions_angstrom": [[9.808, 4.388, 5.967], [6.827, 3.411, 7.761], [9.264, 5.797, 12.492], [0.954, 9.727, 6.414], [6.502, 7.398, 5.418], [3.568, 4.87, 10.681], [3.015, 4.528, 9.179], [2.878, 5.903, 8.323], [7.786, 7.429, 9.786], [0.759, 0.532, 5.429], [5.803, 4.938, 5.97], [9.678, 7.114, 7.422], [5.101, 6.811, 9.666], [3.468, 1.857, 11.476], [9.866, 4.404, 7.582], [3.193, 8.419, 9.184], [0.074, 3.573, 13.157], [4.779, 7.23, 7.255], [6.358, 0.833, 6.402], [9.831, 1.64, 10.558], [8.28, 4.0, 5.573], [10.03, 7.358, 5.859], [0.396, 3.266, 5.474], [7.738, 0.859, 7.301], [6.576, 4.785, 9.922], [0.888, 8.255, 5.733], [6.811, 3.658, 6.164], [6.507, 6.367, 10.342], [2.574, 9.9, 11.247], [4.859, 0.7, 7.118], [10.446, 4.337, 9.139], [3.38, 7.543, 11.644], [5.088, 3.185, 12.812], [3.263, 0.778, 7.553], [5.867, 3.581, 9.094], [3.651, 5.493, 13.187], [3.914, 7.117, 8.598], [10.159, 9.804, 7.436], [5.152, 2.031, 11.665], [6.037, 6.415, 6.614], [4.265, 3.652, 8.58], [1.489, 5.634, 11.631], [5.838, 2.352, 10.205], [1.544, 3.86, 9.109], [3.042, 5.993, 11.794], [0.844, 1.93, 6.279], [7.196, 6.24, 7.772], [6.655, 10.052, 5.421], [10.175, 5.834, 5.292], [0.941, 1.349, 10.708], [10.209, 5.727, 9.925], [2.39, 1.992, 6.842], [6.451, 6.515, 11.919], [2.479, 0.879, 10.606], [7.415, 8.677, 5.816], [8.974, 1.215, 11.829], [9.673, 3.111, 9.927], [3.121, 0.918, 9.139], [9.21, 0.554, 7.948], [8.287, 7.394, 8.19], [0.048, 6.484, 11.654], [6.299, 2.237, 5.558], [8.869, 8.301, 5.171], [3.703, 8.817, 10.702], [10.222, 1.77, 7.479], [10.343, 2.309, 15.837], [5.887, 0.821, 12.424], [8.039, 9.441, 14.73], [7.6, 8.695, 7.458], [9.093, 0.5, 9.546], [2.43, 9.941, 7.082], [9.435, 4.657, 13.588], [1.926, 2.115, 17.488], [9.435, 8.949, 15.472], [6.273, 5.275, 19.253], [6.301, 8.579, 22.959], [6.259, 3.774, 17.505], [2.674, 7.438, 18.997], [2.803, 8.582, 22.961], [8.116, -0.192, 17.362], [7.8, 7.799, 17.77], [9.694, 8.909, 17.582], [0.711, 7.027, 13.423], [4.548, 6.176, 20.956], [9.857, 7.499, 19.085], [6.691, 8.745, 15.329], [4.546, 2.178, 22.533], [9.799, 6.14, 22.918], [1.05, 8.901, 21.148], [2.799, 3.327, 22.97], [8.011, 5.001, 17.279], [6.297, 0.885, 22.904], [2.458, 4.525, 15.35], [2.8, 10.016, 21.427], [1.042, 0.93, 20.948], [6.302, 10.016, 21.431], [4.545, 0.926, 20.947], [2.306, 9.529, 15.333], [9.801, 10.02, 21.434], [9.801, 8.584, 22.965], [9.774, 4.967, 19.312], [4.55, 8.899, 21.142], [8.05, 0.929, 20.951], [4.551, 7.432, 22.537], [0.954, 1.036, 18.845], [8.103, 1.225, 18.764], [1.047, 2.178, 22.538], [2.841, 3.916, 17.188], [6.294, 3.327, 22.96], [0.986, 6.308, 18.821], [8.188, 6.193, 18.872], [9.645, 3.665, 17.103], [8.052, 7.432, 22.538], [4.877, 7.907, 17.776], [6.298, 4.767, 21.437], [2.798, 4.768, 21.443], [4.371, 6.301, 18.853], [4.424, 2.692, 17.703], [1.05, 7.434, 22.543], [9.798, 0.888, 22.908], [8.434, 9.135, 13.177], [2.869, 0.018, 19.198], [4.835, 0.058, 17.007], [9.8, 4.77, 21.444], [8.053, 6.178, 20.956], [1.506, 0.841, 15.522], [9.78, -0.241, 19.316], [6.284, -0.292, 19.244], [8.05, 3.652, 21.15], [8.054, 8.901, 21.145], [2.778, 4.877, 19.215], [2.8, 6.139, 22.914], [7.894, 2.519, 17.156], [2.796, 0.885, 22.898], [1.049, 3.654, 21.156], [6.303, 6.137, 22.908], [6.367, 9.142, 17.293], [9.889, 2.32, 18.72], [4.545, 3.65, 21.145], [8.048, 2.181, 22.538], [9.797, 3.329, 22.97], [4.731, 1.061, 18.799], [0.801, -0.233, 17.312], [1.046, 6.181, 20.96], [1.087, 6.248, 15.339], [5.183, 9.37, 10.7], [2.83, 8.99, 17.382], [0.908, 7.586, 17.098], [5.414, 1.455, 14.792], [3.073, 1.837, 14.798], [6.003, 5.092, 13.724], [5.894, 3.541, 15.558], [0.521, 0.68, 13.816], [6.381, 2.314, 19.102], [10.4, 8.07, 11.268], [4.516, 5.193, 17.229], [0.919, 4.861, 17.362], [0.249, 9.064, 13.131], [7.355, 9.768, 11.217], [7.686, 0.536, 14.76], [9.779, 5.102, 15.143], [9.167, 1.867, 13.925], [8.032, 3.833, 13.701], [2.404, 3.436, 13.255]]}, "notes_on_the_results": {"known_limit": "Where our DFT code holds a lanthanide's 4f shell in the core, it uses pslibrary's PAW files with an added f projector. That projector was set by agreement with VASP, so a repeat in VASP isn't wholly independent. "}, "run_times": ["melt and quench of 2 cells with the learned potential PET-MAD, 64 runs (164 atoms): 3,172 to 6,674 s each on 4 vCPUs (AMD EPYC, Intel Xeon).", "r²SCAN relaxation in our DFT code, 128 runs (164 atoms): 151 to 1,107 s each on 16 vCPUs (AMD EPYC, Intel Xeon).", "HSE06 single point in our DFT code, 4 runs (164 atoms): 592 to 872 s each on 16 vCPUs (AMD EPYC, Intel Xeon)."]}